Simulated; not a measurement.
{"formula": "ZrP2", "space_group": "I4/mcm", "property": "orbital make-up of the electronic states", "method": {"name": "r²SCAN, with Löwdin's projections of the states", "program": "our DFT code", "known_error": "In our tests on 61 crystals, our DFT code and VASP agreed within 0.05 eV on a centre and 1 point on a share nine times in ten, but another choice of orbitals often changes a share by 10 to 60% of itself, and typically moves a centre by 0.1 eV, or by 0.3 for an early metal's d and 0.7 for a metal's p."}, "notes": ["Our DFT code projects the states on free atoms' orbitals, made orthogonal by Löwdin's method, and our own script averages over energy, so counts and shares are approximate.", "A shell's centre is the mean energy of the middle 80% of its filled states, over all its element's atoms, and its marks are the means around their 10% and 90% points. Its count includes its share of the bonds, so a formally empty shell has one too.", "Energies are from the Fermi level, and states are counted down to −17 eV. A shell may have gaps between its marks, so its centre is a mean and needn't be a level. Weight in a distant band can pull a mark far out, and the centre too.", "Densities of states are of both spins, and are converged to about 5%, except beside narrow peaks and in dips. Those at the Fermi level are averaged over about 0.1 eV, so beside a steep edge they take in its tail.", "The rest of the states lies in shells that aren't named, such as most elements' outer s, or in no orbital, as between the atoms. Most metals' empty p shells aren't projected on, so their neighbours' counts and shares take in part of that weight."], "structure": {"cell": {"a": 5.621, "c": 6.648}, "sites": [["Zr", "4a", 0, 0, 0.25], ["P", "8h", 0.1366, 0.6366, 0]], "relaxed_in": "r²SCAN", "starting_structure": "a calculated one from the Alexandria database"}, "values": {"filled_shells": {"Zr 4d": {"electrons_per_atom": 3.0, "centre_eV": -2.99, "lower_mark_eV": -8.4, "upper_mark_eV": -1.0}, "P 3p": {"electrons_per_atom": 3.6, "centre_eV": -3.41, "lower_mark_eV": -7.5, "upper_mark_eV": -1.3}}, "states_at_the_fermi_level_per_eV_per_atom": 0.14, "mean_states_per_eV_per_atom_in_ranges_from_the_fermi_level": {"−1.5 to 0 eV": 0.42, "−0.3 to 0 eV": 0.14, "0 to 0.3 eV": 0.15, "0 to 1.5 eV": 0.21}, "shares_at_the_fermi_level_percent": {"Zr 4d": 53, "P 3p": 40, "the rest": 7}, "states_at_the_fermi_level_per_eV_per_atom_of_its_element": {"Zr 4d": 0.23, "P 3p": 0.087}}, "ground_state": {"method": "r²SCAN", "program": "our DFT code", "energy_above_hull_meV_per_atom": 0, "magnetic_order": "none"}, "notes_on_the_results": {"notes": ["Within 1.5 eV of the Fermi level the density of states, per eV and atom and averaged over about 0.1 eV, is highest (0.98) at −1.40 eV. Within 1.5 eV of the Fermi level it is lowest (0.14) at −0.15 eV."]}, "run_times": {"this_property": ["Our DFT code, r²SCAN single point with density of states (6 atoms, 9×9×9 k-mesh, 17×17×17 k-mesh for the density of states): 7 s on 16 vCPUs (AMD EPYC)."]}}